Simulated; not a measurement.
{"formula": "Sc3GaB4", "space_group": "Pmmm", "property": "electric field gradients and quadrupole couplings", "method": {"name": "r²SCAN", "program": "dft", "known_error": "In our tests on 74 crystals, 83 quadrupole couplings of various elements lay typically 10% from the measured ones, and within 25% four times in five, though small ones can be far off."}, "notes": ["The gradients are for atoms at rest. Vzz is the tensor's principal value of largest size. A coupling is the size of eQVzz/h, for the isotope's tabulated quadrupole moment Q (Stone, IAEA, INDC(NDS)-0833, 2021). A site's number counts its element's sites in the structure's order."], "caution": "Some of these results are doubtful; see the notes after them.", "structure": {"cell": {"a": 3.15, "b": 3.565, "c": 8.58}, "sites": [["Sc", "1a", 0, 0, 0], ["Sc", "2s", 0.5, 0, 0.3122], ["Ga", "1g", 0, 0.5, 0.5], ["B", "2r", 0, 0.5, 0.2042], ["B", "2t", 0.5, 0.5, 0.1066]], "relaxed_in": "r²SCAN", "starting_structure": "a calculated one from the Open Quantum Materials Database"}, "values": {"sites": {"Sc1": {"Vzz_1e21_V_per_m2": -0.84, "asymmetry": 0.89, "isotope": "45Sc", "quadrupole_coupling_size_MHz": 4.45, "highest_NQR_line_MHz": 0.873}, "Sc2": {"Vzz_1e21_V_per_m2": -1.5, "asymmetry": 0.2, "isotope": "45Sc", "quadrupole_coupling_size_MHz": 7.99, "highest_NQR_line_MHz": 1.71}, "Ga": {"Vzz_1e21_V_per_m2": -2.13, "asymmetry": 0.35, "Vzz_axis": "along b", "isotope": "69Ga", "quadrupole_coupling_size_MHz": 8.8, "highest_NQR_line_MHz": 4.49}, "B1": {"Vzz_1e21_V_per_m2": 0.86, "asymmetry": 0.61, "isotope": "11B", "quadrupole_coupling_size_MHz": 0.845, "highest_NQR_line_MHz": 0.448}, "B2": {"Vzz_1e21_V_per_m2": 0.48, "asymmetry": 0.8, "isotope": "11B", "quadrupole_coupling_size_MHz": 0.467, "highest_NQR_line_MHz": 0.257}}}, "ground_state": {"method": "r²SCAN", "program": "dft", "energy_above_hull_meV_per_atom": 65, "magnetic_order": "none"}, "notes_on_the_results": {"notes": ["By Löwdin's projections, Ga's p orbital along the axis of Vzz holds 0.89 electrons, and the two across it 0.77 each on average. These counts move charge from anions to cations, so they compare only between sites with like neighbours, and to about 0.03 electron. In our tests an imbalance of under 0.2 electron followed the gradient poorly.", "At Sc1, Sc2, B1 and B2, a coarser mesh of k-points may change the gradient by up to a quarter, or by 0.04 × 10²¹ V/m² where it is small.", "Where the asymmetry is near 1, Vzz's sign and axis say little."]}, "run_times": {"this_property": ["r²SCAN single point with electric field gradients, 2 runs (8 atoms): 8 s (3,990 k-points) and 9 s (1,800 k-points) on 16 vCPUs.", "r²SCAN single point (8 atoms, 880 k-points): 26 s on 4 vCPUs (Intel Xeon).", "Together these used 6.3 vCPU-minutes."]}}